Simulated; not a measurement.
{"formula": "Ti3Mn2Al3", "space_group": "Immm", "property": "plasma frequency and Fermi velocity", "method": {"name": "r²SCAN", "program": "The DFT code and BoltzTraP2 26.3.1", "known_error": "In our tests on 28 metals, its plasma frequencies missed the measured ones by 13% in the median and were mostly too high, most of all in the magnets Fe and FeSn, at 1.7 and 2.6 times the measured."}, "notes": ["BoltzTraP2 interpolated the bands from 405 irreducible k-points. The sums over the Fermi surface are at 300 K, without spin–orbit coupling. The plasma frequency is Drude's, unscreened. All electrons are taken to have one mean free path λ, which isn't calculated. Correlations that make electrons heavier are left out.", "These are the figures of the magnetic order that is given, and can change much with that order.", "The remaining notes are on the crystal's structure and ground state.", "r²SCAN can give a metal moments that are too large, or that the real one lacks, and can choose the wrong order."], "caution": "The crystal's structure or ground state is in some doubt; see the notes after the results.", "values": {"plasma_frequency_eV": 2.22, "rms_fermi_velocity_1e5_m_per_s": 2.2, "resistivity_times_mean_free_path_1e-16_ohm_m2": 24.0, "lowest_plasma_frequency_eV": 1.37, "highest_plasma_frequency_eV": 2.69, "resistivity_times_mean_free_path_along_best_axis_1e-16_ohm_m2": 17.0, "resistivity_times_mean_free_path_along_worst_axis_1e-16_ohm_m2": 55.9, "spin_polarisation_of_current_percent": 18}, "structure": {"cell": {"a": 3.948, "b": 3.998, "c": 15.534}, "sites": [["Ti", "2a", 0, 0, 0], ["Ti", "4j", 0.5, 0, 0.1302], ["Mn", "4i", 0, 0, 0.247], ["Al", "2c", 0.5, 0.5, 0], ["Al", "4j", 0.5, 0, 0.3659]], "relaxed_in": "r²SCAN", "starting_structure": "a calculated one from the Alexandria database"}, "ground_state": {"method": "r²SCAN", "program": "dft", "energy_above_hull_meV_per_atom": 37, "magnetic_order": "ferrimagnetic"}, "notes_on_the_results": {"notes": ["The plasma frequency is 2.69 eV along b, 2.39 along a and 1.37 along c, with a root mean square of 2.22.", "The resistivity times λ is 17.0 × 10⁻¹⁶ Ω m² along b, 20.8 along a and 55.9 along c, with a harmonic mean of 24.0.", "The mean plasma frequency is 1.70 eV for the majority spin and 1.43 eV for the minority spin, which add in squares. In these sums the two spins have 0.30 and 0.30 states per eV and atom, with root-mean-square velocities of 2.39 and 1.99 × 10⁵ m/s. With one relaxation time, the current's spin polarisation is 18%, in favour of the majority spin.", "The remaining notes are on the crystal's structure and ground state.", "In its magnetic order, a distortion shifts atoms by up to 0.02 Å, which is averaged out in the structure that is given."]}, "run_times": {"this_property": ["r²SCAN single point with band energies, 5 runs (16 atoms, 400 k-points, spin-polarised): from 41 s (bands at 74 k-points) to 82 s (bands at 320 k-points) on 16 vCPUs (AMD EPYC), summing to 5.0 min.", "BoltzTraP2, band interpolation and Boltzmann transport, 3 runs (16 atoms, 24 bands): from 6 s (74 irreducible k-points) to 7 s (405 irreducible k-points) on 4 vCPUs (AMD EPYC), summing to 19 s.", "Together these used 82 vCPU-minutes."]}}